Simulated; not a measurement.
{"formula": "PdAg3Au2", "space_group": "P6/mmm", "property": "optical response and colour of a metal", "method": {"name": "r²SCAN", "program": "dft", "known_error": "In our tests on 21 metals, its reflectance near 633 nm missed the measured one by 4 percentage points in the median, but by 19 to 28 in copper, TiN and AuAl₂, and in an earlier test by 38 in VN."}, "notes": ["The spectrum is that of independent particles, without local fields or spin–orbit coupling. The free electrons' damping isn't calculated, but taken as 0.1 eV. The transitions between bands are smeared by 0.1 eV, and their lifetimes, which would smooth peaks and dips, are left out.", "A reflectance is a flat surface's at normal incidence, and the colour is that of its mirror reflection in daylight. They and ε are means over polarisations. The film is free-standing and has that mean ε, and the sunlight is AM1.5G. The sphere is far smaller than the wavelength, and a value for a range is a mean over photon energy.", "r²SCAN puts the filled d bands of Ag and Au too high, so any transitions from them begin too low, in a true metal by some tenths of an eV.", "The lowest plasmon is taken as the first energy at which ε₁ rises through zero with an ε₂ under 2, or under 5 if that zero is sharp."], "values": {"unscreened_plasma_energy_of_free_electrons_eV": 6.31, "least_unscreened_plasma_energy_over_polarisations_eV": 5.27, "polarisation_of_plasmon_and_onset": "along c", "lowest_plasmon_eV": null, "interband_onset_eV": null, "reflectance_percent": {"450 nm": 56, "550 nm": 62, "633 nm": 64, "650 nm": 65}, "permittivity_at_633_nm": {"ε1": -9.2, "ε2": 13}, "interband_ε2": {"0.5 eV": 47, "0.75 eV": 28, "1 eV": 22, "1.25 eV": 18, "1.5 eV": 15, "2 eV": 12, "3 eV": 7.3, "5 eV": 4.1}, "plasmonic_quality_−ε1/ε2_at_633_nm": 0.72, "colour_CIELAB": {"L*": 83, "a*": -1, "b*": 5, "C*": 5}, "sunlight_absorbed_by_an_opaque_piece_percent": 30, "daylight_through_a_10_nm_film_percent": 33, "width_of_hyperbolic_range_eV": 0.0, "absorption_of_a_small_sphere_in_water_um2_per_um3": {"400 to 700 nm": 26, "700 to 1350 nm": 4.7}, "mean_interband_ε2_from_800_to_2500_nm": 23}, "structure": {"cell": {"a": 9.273, "c": 2.765}, "sites": [["Pd", "2c", "1/3", "2/3", 0], ["Ag", "6l", 0.1678, 0.3356, 0], ["Au", "1b", 0, 0, 0.5], ["Au", "3g", 0.5, 0, 0.5]], "relaxed_in": "r²SCAN", "starting_structure": "a calculated one from the Alexandria database"}, "ground_state": {"method": "r²SCAN", "program": "dft", "energy_above_hull_meV_per_atom": 93, "magnetic_order": "none"}, "notes_on_the_results": {"notes": ["The free electrons' plasma energy is 6.31 eV (5.3 across c and 8.0 along c). The plasmon is given for light polarised along c, where the crystal conducts best. That polarisation's ε₁ first rises through zero at 5.81 eV, but with an ε₂ of 3.4 that is too damped to count as a plasmon. With such a loss a zero counts only if its width is under a fifth of its energy, and this one's width is more than that energy. That polarisation has no plasmon up to 24 eV.", "For light polarised along c, the ε₂ of the transitions between bands is already over 1 at 0.3 eV, the lowest energy that is looked at, so no onset is given.", "At 633 nm, depending on the polarisation, it reflects 61% across c and 70% along c, a contrast of 9 points.", "The absorption of a small sphere of it in water has no strong, clear peak between 0.5 and 5 eV, but rises to 91 μm² per μm³ by 5 eV. The sphere's plasmon needs ε₁ near −3.5 and a small ε₂.", "From 5.82 eV to 5.96 eV, ε₁ is negative for one polarisation and positive for another. But to count as hyperbolic it has to be larger in size than ε₂ in both, and no such range is 0.05 eV wide. Within that stretch it comes nearest at 5.92 eV, where ε is −0.08 + 2.9i across c and 0.08 + 3.3i along c."]}, "run_times": {"this_property": ["r²SCAN single point with independent-particle optics (12 atoms, 400 k-points, 189 bands, k·p interpolation between the k-points): 6.1 min on 4 vCPUs (Intel Xeon)."]}}